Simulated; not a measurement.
{"formula": "Cs2Li2CeSe4", "space_group": "C2/m", "property": "electric field gradients and quadrupole couplings", "method": {"name": "r²SCAN+rVV10", "program": "dft", "known_error": "In our tests on 74 crystals, 83 quadrupole couplings of various elements lay typically 10% from the measured ones, and within 25% four times in five, though small ones can be far off."}, "notes": ["The gradients are for atoms at rest. Vzz is the tensor's principal value of largest size. A coupling is the size of eQVzz/h, for the isotope's tabulated quadrupole moment Q (Stone, IAEA, INDC(NDS)-0833, 2021). A site's number counts its element's sites in the structure's order.", "Spin–orbit coupling is left out, which can move the gradients at and beside Ce. In our tests it moved some heavy elements' by next to nothing, and Bi's in Bi₂Se₃ by over half.", "The remaining notes are on the crystal's structure and ground state.", "r²SCAN leaves the 4f electron of trivalent Ce at the Fermi level, which can make an insulator a metal. A partly filled 4f shell has several states in r²SCAN, and a calculation can end in one that is up to 0.1 eV per atom above the lowest."], "caution": "Some of these results are doubtful; see the notes after them.", "structure": {"cell": {"a": 15.66, "b": 4.34, "c": 8.169, "beta": 108.72}, "sites": [["Cs", "4i", 0.1392, 0, 0.5629], ["Li", "4i", 0.3196, 0, 0.0138], ["Ce", "2a", 0, 0, 0], ["Se", "4i", 0.1908, 0, 0.1524], ["Se", "4i", 0.4829, 0, 0.2217]], "relaxed_in": "r²SCAN+rVV10", "starting_structure": "a calculated one from the Alexandria database"}, "values": {"sites": {"Cs": {"Vzz_1e21_V_per_m2": -6.4, "asymmetry": 0.03, "isotope": "133Cs", "quadrupole_coupling_size_MHz": 0.531, "highest_NQR_line_MHz": 0.114}, "Li": {"Vzz_1e21_V_per_m2": -0.049, "asymmetry": 0.8, "Vzz_axis": "along b", "isotope": "7Li", "quadrupole_coupling_size_MHz": 0.048, "highest_NQR_line_MHz": 0.026}, "Ce": {"Vzz_1e21_V_per_m2": 8.09, "asymmetry": 0.27}, "Se1": {"Vzz_1e21_V_per_m2": -2.14, "asymmetry": 0.4}, "Se2": {"Vzz_1e21_V_per_m2": -1.84, "asymmetry": 0.03}}}, "ground_state": {"method": "r²SCAN+rVV10", "program": "dft", "energy_above_hull_meV_per_atom": 0, "magnetic_order": "none"}, "notes_on_the_results": {"notes": ["Where the asymmetry is near 1, Vzz's sign and axis say little.", "The remaining notes are on the crystal's structure and ground state.", "At its size, the gap in r²SCAN+rVV10 is typically 20 to 40% too narrow, by our tests, and can be under half the real one.", "Its Ce comes out tetravalent, with no moment, which is doubtful in a compound without N, O, F or Cl: in our tests Ce was trivalent in all 30 such compounds that had a gap and a measured structure, though most of their formulas ask for that. So the real crystal, if it exists, may have moments on Ce, and then a narrower gap or none, whatever the method's usual error."]}, "run_times": {"this_property": ["r²SCAN+rVV10 single point with electric field gradients (9 atoms, 160 k-points): 64 s on 4 vCPUs (Intel Xeon)."]}}